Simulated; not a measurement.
{"property": "adsorption energy", "adsorbate": "NH3", "adsorbate_name": "ammonia", "adsorbate_formula": "H3N", "surface": "bare Mo(110)", "series": ["Adsorption of the hydrides of C, N, O and F on bare Mo(110), changing the element", "Adsorption of the hydrides of group 15 on bare Mo(110), changing the element", "Adsorption of ammonia and the methylamines on bare Mo(110), changing the number of methyl groups", "Adsorption of ammonia and the primary amines, RNH2, on bare Mo(110), changing the group R", "Adsorption of NHx on bare Mo(110), changing the number of H", "Adsorption of NH3 on the close-packed faces of bare metals, changing the metal", "Adsorption of NH3 on the metals, nitrides and oxides that meet in selective deposition, changing the surface"], "definition": "The energy of the slab with one adsorbate, less those of the relaxed clean slab and the free adsorbate, so that a negative one means binding. It has no zero-point, thermal or spin–orbit term.", "method": "Plane-wave PAW DFT, with a dipole correction and Gaussian smearing of 0.2 eV, extrapolated to none. r²SCAN+rVV10 relaxed the slabs at a cutoff of 570 eV with a Γ-centred 3×3 mesh. rev-vdW-DF2, vdW-DF2 and RPBE each relaxed the lowest structure and its references again, with no search of its own (so a looser form may be lower in it) and with the slab scaled to its own lattice, at 510 eV (570 for vdW-DF2). The free adsorbate is in a box, at Γ with 0.01 eV of smearing. The DFT code's cutoffs are the middle of a smooth edge, and its single points have its search for lower electronic states. The slab's runs have no spin.", "slab": "The slab was cut from the bulk crystal, with 4 atomic layers. The lowest 2 are held at the bulk's places. Its cell has 64 Mo, and one adsorbate on one side, which is 0.89 per nm².", "search": "The learned potential PET-MAD with D3 and another learned potential proposed poses from 208 starts and 52 further moves. DFT took a few steps in 5 trials, and went on to relax 1. The search was for the whole molecule, and didn't look for its reactions, whose products may lie much lower. Starts were put in contact, so a barrier may lie between the gas and a structure here.", "known_errors": "Against 16 measured energies of NH₃ and small organic molecules on Cu, Ag, Au and Pt, r²SCAN+rVV10 failed our check. It missed them by 0.22 eV on average (31% of their mean), always binding too strongly, and changes between like cases by 0.22 eV (42%). The other methods' errors in the energies were 11% in rev-vdW-DF2, 34% in vdW-DF2 and 55% in RPBE (4 cases). Against the RPA on its own structures, on Cu, Ru, Mo and TiN, r²SCAN+rVV10 bound molecules more strongly by 0.42 eV on average (44%, in 38 cases), and atoms and radicals by 0.45 eV (12%, in 17). rev-vdW-DF2 did so by 21% and 13%. In 70 random cases, two searches that were at least as thorough as this one differed by over 0.05 eV in five (by up to 1.2 eV, or about 50%), and in a sixth only one of them found a minimum with the molecule whole. So a lower structure is missed in a few per cent or more. In 25 cases, 1.3 to 2 times the area moved the energy by 0.02 eV on average (1%), and 0.19 at most. On ten metallic faces two more held layers moved CO's and O's energies by 0.06 eV on average (2%), and by 0.13 at most.", "adsorption_energy_eV": {"r²SCAN+rVV10": -1.22, "rev-vdW-DF2": -1.12, "vdW-DF2": -0.87, "RPBE": -0.68}, "agreement": "The 4 functionals agree on the sign. They span 0.54 eV, or 44% of r²SCAN+rVV10's value.", "log10_of_the_desorption_rate_per_s": {"about": "Only an estimate, which takes the binding energy for the barrier. Its prefactor of 1e15 per second is assumed, and could be off by two or three powers of ten. Each 0.1 eV of error in the energy is about another, and r²SCAN+rVV10 mostly binds too strongly, so the true rate is probably higher, and may lie outside the range. A reaction may come first.", "150 °C": {"r²SCAN+rVV10": 0, "range_over_the_functionals": [0, 7]}, "300 °C": {"r²SCAN+rVV10": 4, "range_over_the_functionals": [4, 9]}}, "in_r²SCAN+rVV10": {"geometry": {"about": "A bond here is a distance within 0.4 Å of the sum of two covalent radii, or 0.3 Å with H.", "binding": "Its N is bonded to 1 Mo of the surface.", "bonds_to_the_surface": {"adsorbate N (which had bonds to 3 H) to surface Mo": {"ang": [2.29], "bond_index_ICOBI": [0.35]}}, "height_of_its_lowest_N_over_the_outermost_Mo_ang": 2.42, "its_most_changed_bonds_free_and_adsorbed_ang": {"N–H": [[1.013, 1.016], [1.013, 1.016], [1.013, 1.016]]}, "angles_free_and_adsorbed_deg": {"at its bonded N": [[106.4, 106.5, 106.5], [108.0, 108.0, 108.5]]}, "largest_move_in_the_slab_but_for_H_ang": {"Mo": 0.13}, "shortest_distance_to_its_periodic_images_ang": 9.25}, "parts_of_the_energy_eV": {"straining_the_slab": 0.1, "straining_the_adsorbate": 0.01, "joining_the_two_in_those_shapes": -1.33}, "rVV10's_term_within_the_whole_eV": -0.17, "bader_charges_e": {"net_on_the_adsorbate's_atoms": 0.06, "at_its_closest_bonds_before_and_after": {"adsorbate N (which had bonds to 3 H)": [-1.05, -1.15], "surface Mo": [-0.07, 0.2]}}, "dipole_of_the_free_adsorbate_debye": 1.5, "work_function_clean_and_covered_eV": [4.74, 4.01], "d_band_centre_of_the_clean_site_from_the_fermi_level_eV": {"Mo": -0.22}, "vibrations": {"about": "Harmonic and unscaled. The slab is fixed. Modes against the surface are rough, and those under 100 cm⁻¹ aren't listed.", "free_per_cm": [3594, 3594, 3467, 1668, 1667, 1039], "adsorbed_per_cm": [3542, 3533, 3411, 1627, 1622, 1178, 553, 523, 327, 116], "change_of_zero_point_energy_on_adsorption_eV": 0.1}, "structure": {"about": "In Å, from the slab's nearest atom, with z along the outward normal.", "cell_ang": [[10.891, 0.0, 0.0], [-3.63, 10.268, 0.0], [0.0, 0.0, 24.0]], "adsorbate": ["N -0.02 0.01 2.29", "H -0.74 0.64 2.63", "H 0.87 0.33 2.66", "H -0.21 -0.91 2.66"], "nearest_atoms_of_the_slab": ["Mo 0.00 0.00 0.00", "Mo 2.73 0.01 -0.15", "Mo -0.90 2.58 -0.15", "Mo 0.91 -2.58 -0.15", "Mo -2.73 -0.01 -0.15", "Mo -1.82 -2.58 -0.14", "Mo 1.83 2.58 -0.14", "Mo -3.63 2.57 -0.13", "Mo 0.91 1.28 -2.27", "Mo -0.91 -1.29 -2.27"]}}, "as_the_other_functionals_relaxed_it": {"rev-vdW-DF2": {"lattice_longer_by_percent": 0.1, "bond_from_its_N_to_Mo_ang": 2.3}, "vdW-DF2": {"lattice_longer_by_percent": 2.7, "bond_from_its_N_to_Mo_ang": 2.39}, "RPBE": {"lattice_longer_by_percent": 1.0, "bond_from_its_N_to_Mo_ang": 2.35}}, "orbital_levels_from_the_vacuum_eV": {"about": "An empty level within 1.2 eV of the vacuum is left out.", "r²SCAN+rVV10": {"free_adsorbate": {"highest_filled": -6.49}}}, "runs_below": "They are those on the slab with its adsorbate, and any that ran out of memory. The references' had like inputs, and are left out with their warnings. The first steps were stopped after six on purpose, which the DFT code can call a failure.", "run_times": ["relaxations with a learned potential, and not DFT, 2 runs (68 atoms): 1 to 11 s each on one shared H100.", "anneals by molecular dynamics, and relaxations with a learned potential, and not DFT (68 atoms): 27 s on one shared H100.", "search for poses with the learned potential PET-MAD-S 1.6.0 and D3 (68 atoms): 472 s on 16 vCPUs (AMD EPYC).", "r²SCAN+rVV10 first steps from several poses in the DFT code, 2 runs (68 atoms): 227 to 914 s each on 8 vCPUs (AMD EPYC).", "r²SCAN+rVV10 forces at displaced structures, for vibrations, in the DFT code (68 atoms): 1,731 s on 8 vCPUs (AMD EPYC).", "r²SCAN+rVV10 single point (68 atoms): 582 s on 8 vCPUs (AMD EPYC).", "rev-vdW-DF2 relaxation (68 atoms): 294 s on 8 vCPUs (AMD EPYC).", "rev-vdW-DF2 single point (68 atoms): 71 s on 8 vCPUs (AMD EPYC).", "vdW-DF2 relaxation (68 atoms): 170 s on 8 vCPUs (AMD EPYC).", "vdW-DF2 single point (68 atoms): 85 s on 8 vCPUs (AMD EPYC).", "RPBE relaxation (68 atoms): 308 s on 8 vCPUs (AMD EPYC).", "RPBE single point (68 atoms): 63 s on 8 vCPUs (AMD EPYC)."]}